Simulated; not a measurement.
{"formula": "Nb2Ir2InBi", "space_group": "I-42d", "property": "spin–orbit splittings at the band edges", "method": {"name": "r²SCAN with spin–orbit coupling", "program": "dft", "known_error": "In our tests on 11 semiconductors with no atom heavier than tellurium, r²SCAN's split-off energies were typically 5% under the measured ones (in Carrier and Wei, arXiv:cond-mat/0403409), while its gaps are usually too narrow, and its spin splittings have had only one test against measurement (Sakano et al., arXiv:1205.3005)."}, "notes": ["The bands, and so the gap, were made self-consistent with spin–orbit coupling, with no atom moved.", "The remaining notes are on the crystal's structure and ground state.", "In an intermetallic compound, boride, carbide or silicide of a transition metal, the gap in r²SCAN can be too wide as well as too narrow."], "values": {"r²SCAN_gap_without_the_coupling_eV": 0.62, "r²SCAN_gap_with_the_coupling_eV": 0.62, "valence_top_at": "Γ", "conduction_bottom_at": "Γ", "valence_spin_splitting_meV": 0, "valence_spin_splitting_coefficient_α_eV_Å": 0.09, "conduction_spin_splitting_meV": 0, "conduction_spin_splitting_coefficient_α_eV_Å": "under 0.05"}, "structure": {"cell": {"a": 6.257, "c": 12.548}, "sites": [["Nb", "8c", 0, 0, 0.2448], ["Ir", "8d", 0.2481, 0.25, 0.125], ["In", "4a", 0, 0, 0], ["Bi", "4b", 0, 0, 0.5]], "relaxed_in": "r²SCAN", "starting_structure": "a calculated one from the Open Quantum Materials Database"}, "ground_state": {"method": "r²SCAN", "program": "dft", "energy_above_hull_meV_per_atom": 21, "magnetic_order": "none"}, "notes_on_the_results": {"notes": ["Without the coupling, neither edge is a threefold level that lies clear of the other bands, so no split-off energy is given.", "Spins at the valence edge: the band's two branches lie within 1 meV of each other. Near Γ they part by 2αk, with a linear coefficient α of 0.09 eV Å across [0 0 1] and next to nothing along it. The two branches carry next to no spin.", "Spins at the conduction edge: the band's two branches lie within 1 meV of each other. Near Γ they have no splitting that is linear in k, or one with a coefficient under 0.05 eV Å. The fit gives about 0.013, which is too small to be resolved here."]}, "run_times": {"this_property": ["r²SCAN+SOC single point with band energies (12 atoms, 75 k-points, with a search for the band edges over many further k-points): 43 s on 16 vCPUs (AMD EPYC)."]}}